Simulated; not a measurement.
{"formula": "ThCdAsN", "space_group": "R-3m", "property": "electric field gradients and quadrupole couplings", "method": {"name": "r²SCAN", "program": "dft", "known_error": "In our tests on 74 crystals, 83 quadrupole couplings of various elements lay typically 10% from the measured ones, and within 25% four times in five, though small ones can be far off."}, "notes": ["The gradients are for atoms at rest. Vzz is the tensor's principal value of largest size. A coupling is the size of eQVzz/h, for the isotope's tabulated quadrupole moment Q (Stone, IAEA, INDC(NDS)-0833, 2021).", "Spin–orbit coupling is left out, which can move the gradients at and beside Th. In our tests it moved some heavy elements' by next to nothing, and Bi's in Bi₂Se₃ by over half.", "We haven't compared a gradient at Th with measurement, so the known error doesn't cover it.", "The remaining notes are on the crystal's structure and ground state.", "With spin–orbit coupling a gap in r²SCAN is usually too narrow, so it needn't be nearer the real one than the gap without."], "structure": {"cell": {"a": 4.192, "c": 33.016}, "sites": [["Th", "6c", 0, 0, 0.1238], ["Cd", "6c", 0, 0, 0.3041], ["As", "6c", 0, 0, 0.3927], ["N", "6c", 0, 0, 0.1933]], "relaxed_in": "r²SCAN", "starting_structure": "a calculated one from the Alexandria database"}, "values": {"sites": {"Th": {"Vzz_1e21_V_per_m2": 5.95, "asymmetry": 0.0, "isotope": "229Th", "quadrupole_coupling_size_MHz": 448, "highest_NQR_line_MHz": 134}, "Cd": {"Vzz_1e21_V_per_m2": 7.18, "asymmetry": 0.0}, "As": {"Vzz_1e21_V_per_m2": 6.92, "asymmetry": 0.0, "Vzz_axis": "along c (towards a neighbouring Cd)", "isotope": "75As", "quadrupole_coupling_size_MHz": 52.0, "highest_NQR_line_MHz": 26.0}, "N": {"Vzz_1e21_V_per_m2": -1.58, "asymmetry": 0.0, "isotope": "14N", "quadrupole_coupling_size_MHz": 0.781, "highest_NQR_line_MHz": 0.586}}}, "ground_state": {"method": "r²SCAN", "program": "dft", "energy_above_hull_meV_per_atom": 22, "magnetic_order": "none"}, "notes_on_the_results": {"notes": ["By Löwdin's projections, As's p orbital along the axis of Vzz holds 1.44 electrons, and the two across it 1.51 each on average. These counts move charge from anions to cations, so they compare only between sites with like neighbours, and to about 0.03 electron. In our tests an imbalance of under 0.2 electron followed the gradient poorly.", "The remaining notes are on the crystal's structure and ground state.", "The crystal lies 22 meV per atom above another structure of this formula, one from our own calculations in space group P4/nmm.", "At its size, the gap in r²SCAN is typically 20 to 40% too narrow, by our tests, and can be under half the real one."]}, "run_times": {"this_property": ["r²SCAN single point with electric field gradients (8 atoms, 338 k-points): 17 s on 4 vCPUs (Intel Xeon).", "r²SCAN single point (8 atoms, 338 k-points): 23 s on 4 vCPUs (Intel Xeon).", "Together these used 2.7 vCPU-minutes."]}}